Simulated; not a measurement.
{"formula": "MgSi0.625Ge0.375N2", "space_group": "Pna2_1", "property": "random alloy", "of": {"alloy": "MgSi1-xGexN2", "x": 0.375}, "method": {"name": "r²SCAN on a special quasirandom cell of 128 atoms, at 0 K and without the entropy of mixing; the gap is HSE06's without spin–orbit coupling, self-consistent on one k-point, plus what a dense mesh adds in the end members, and with degenerate band edges averaged", "program": "The DFT code, and icet 4.0 for the arrangement", "known_error": "In our tests on crystals other than halides to which it gave 4 to 6 eV, HSE06 missed 14 measured band gaps by 0.4 eV on average, nearly always too narrow, and 28 edges of absorption by as much, either way; in 15 alloys, mostly of tetrahedral semiconductors, its bowing was 0.2 eV off on average."}, "notes": ["The distances are means over each shared site's 4 nearest atoms.", "The formation energy is relative to hcp Mg, diamond Ge, diamond Si and N₂ molecules.", "Coordinates of k are in the reciprocal axes of the conventional cell."], "structure": {"cell": {"a": 5.356, "b": 6.509, "c": 5.055}, "sites": [["Mg", "4a", 0.0849, 0.123, 0], [{"Si": 0.625, "Ge": 0.375}, "4a", 0.0714, 0.6257, 0.0105], ["N", "4a", 0.0527, 0.5996, 0.3622], ["N", "4a", 0.106, 0.1512, 0.4162]], "relaxed_in": "r²SCAN", "starting_structure": "one between the relaxed MgSiN2 and MgGeN2, both begun in the structure of MgSiN2, which is a calculated one from the Materials Project"}, "values": {"band_gap_eV": 5.03, "band_gap_with_spin_orbit_eV": 5.03, "gap_type": "indirect", "valence_top_at": "zone-boundary point k = (0, 0.5, 0.5)", "conduction_bottom_at": "Γ", "least_direct_gap_eV": 5.31, "bowing_at_this_x_eV": 0.32, "end_members_gaps_in_this_structure_eV": {"MgSiN2": 5.53, "MgGeN2": 4.14}, "mixing_energy_meV_per_atom": 6.3, "interaction_parameter_eV_per_shared_site": 0.108, "formation_energy_eV_per_atom": -1.125, "density_g_per_cm3": 3.66, "volume_Å3_per_atom": 11.01, "volume_above_vegards_law_percent": 0.0, "mean_nearest_neighbour_distances_Å": {"Si–N": 1.75, "Ge–N": 1.85}}, "ground_state": {"method": "r²SCAN", "program": "dft", "energy_above_hull_meV_per_atom": 6}, "notes_on_the_results": {"notes": ["The bowing is of the gap from zone-boundary point k = (0, 0.5, 0.5) to Γ, which is 5.53 eV in MgSiN2 and 4.41 in MgGeN2.", "The structure is the supercell's average, in MgSiN2's symmetry, and the atoms lie up to 0.10 Å from its sites. A learned potential took the relaxation's first steps, and DFT finished it."]}, "run_times": {"this_property": ["r²SCAN single point, 2 runs (16 atoms): 9 s (72 k-points, spin-polarised) and 10 s (240 k-points) on 4 vCPUs (AMD EPYC).", "r²SCAN relaxation (16 atoms, 72 k-points, 5 steps): 9 s on 4 vCPUs (AMD EPYC).", "r²SCAN single point with band energies (16 atoms, 72 k-points, bands at 93 k-points): 6 s on 16 vCPUs (AMD EPYC).", "r²SCAN single point with band energies (16 atoms, 72 k-points, bands at 15 k-points): 9 s on 4 vCPUs (AMD EPYC).", "The learned potential PET-MAD, first guess at the structure, which DFT may not use (16 atoms): 10 s on 4 vCPUs (Intel Xeon).", "r²SCAN single point, 4 runs (16 atoms): from 16 s (64 k-points) to 29 s (48 k-points, spin-polarised) on 4 vCPUs, summing to 91 s.", "r²SCAN relaxation (16 atoms, 48 k-points, 5 steps): 17 s on 4 vCPUs (Intel Xeon).", "r²SCAN relaxation (128 atoms, 2×2×2 k-mesh, 4 steps): 78 s on 16 vCPUs (Intel Xeon).", "r²SCAN single point with band energies, 4 runs (16 atoms): from 7 s (8 k-points, bands at 2 k-points) to 38 s (54 k-points, bands at 63 k-points) on 4 vCPUs (Intel Xeon), summing to 67 s.", "r²SCAN single point with band energies (128 atoms, 1 k-point, bands at 2 k-points): 19 s on 16 vCPUs (Intel Xeon).", "The learned potential PET-MAD, relaxations of the shaken end members, with the choice of their supercell (128 atoms): 37 s on 4 vCPUs (Intel Xeon).", "HSE06 single point with band energies, 4 runs (16 atoms, bands at 2 k-points): from 19 s (36 k-points) to 41 s (8 k-points) on 16 vCPUs (Intel Xeon), summing to 1.8 min.", "icet and the learned potential PET-MAD, search for a special quasirandom structure, and its relaxation to start DFT from (128 atoms): 44 s on 4 vCPUs (Intel Xeon).", "r²SCAN+SOC single point with band energies, 2 runs (16 atoms, 8 k-points, bands at 2 k-points): 15 to 21 s each on 4 vCPUs (Intel Xeon).", "HSE06 single point with unfolded bands (128 atoms, 1 k-point, bands at 2 k-points): 13 min on 16 vCPUs (Intel Xeon).", "Together these used 4.9 vCPU-hours.", "Its runs, timed or not, include those on its pure end members."]}}